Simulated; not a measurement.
{"formula": "AgCrMo2O8", "space_group": "P-3m1", "property": "relaxed structure and formation energy", "method": {"name": "r²SCAN+U (U = 1 eV on Cr and 2.7 eV on Mo)", "program": "dft", "known_error": "On oxides and halides with a U in our tests, it missed measured formation enthalpies by 0.03 eV per atom and volumes by 1% on average. Its competing phases and elements may have used any of our builds. Put on one zero, their energies agreed within 0.13 meV per atom in nine of ten, but about one magnetic run in fifty ended in another state."}, "notes": ["A learned potential took the relaxation's first steps, and DFT finished it. No distortion of lower symmetry was looked for, except any that an order of spins or orbitals brings, so the crystal may be unstable against one.", "The hull is built from a list of measured and predicted phases of these elements, in the same method. Most of those were relaxed by a learned potential and then loosely by DFT, which in a few left the potential's cell as it was.", "The energies of the metals with a U, and of O₂, F₂ and Cl₂, each have a shift that is fitted to measured formation enthalpies.", "A label such as O1 counts that element's sites, in the structure's order.", "The formation energy is relative to fcc Ag, Cr's fitted energy, Mo's fitted energy and O₂'s fitted energy.", "Our list of phases has no other structure of this formula, so none was compared.", "Its gap is called direct or indirect in the zone of the magnetic cell, which is twice as large as the crystal's primitive cell and folds its bands.", "In our tests on oxides, the gap in r²SCAN with a U missed measured ones by 0.5 eV on average, and was about as often too wide as too narrow.", "r²SCAN+U can choose the wrong magnetic order, or give one to a crystal that really has none."], "values": {"formation_energy_eV_per_atom": -1.796, "energy_above_hull_meV_per_atom": 27, "band_gap_eV": 2.68, "gap_is_direct": false, "least_direct_gap_eV": 2.86, "density_g_per_cm3": 4.54, "volume_Å3_per_atom": 14.63, "magnetic_order": "antiferromagnetic", "kind_of_order_is_decided_in_this_method": true, "net_moment_μB_per_formula_unit": 0.0, "dimensions_of_bonding": 3, "is_polar": false, "nearest_neighbours_Å": {"Mo–O": 1.72, "Cr–O": 1.96, "Ag–O": 2.54}, "neighbours": {"Ag": "6 O at 2.54 Å", "Cr": "6 O at 1.96 Å [CrO₆ octahedron]", "Mo": "4 O (1 at 1.72 and 3 at 1.79 Å) [MoO₄ tetrahedron]", "O1": "1 Mo at 1.72 Å", "O2": "1 Mo at 1.79 Å, 1 Cr at 1.96 Å (Mo–O–Cr 162°) and 1 Ag at 2.54 Å"}, "shortest_distances_of_other_pairs_Å": {"Ag–Cr": 3.17, "Ag–Mo": 3.57, "Cr–Mo": 3.7}, "lowest_mixture_of_other_formulas": [{"formula": "Cr2Mo3O12", "space_group": "Pbcn", "share_of_atoms": 0.515, "formation_energy_eV_per_atom": -2.062, "structure_is_from": "the Materials Project"}, {"formula": "Ag4Mo5O17", "space_group": "P-1", "share_of_atoms": 0.394, "formation_energy_eV_per_atom": -1.551, "structure_is_by_analogy": true}, {"formula": "AgCrO2", "space_group": "R-3m", "share_of_atoms": 0.091, "formation_energy_eV_per_atom": -1.653, "structure_is_from": "the Materials Project"}], "energy_above_that_mixture_meV_per_atom": 27}, "structure": {"cell": {"a": 5.656, "c": 6.336}, "sites": [["Ag", "1a", 0, 0, 0], ["Cr", "1b", 0, 0, 0.5], ["Mo", "2d", "1/3", "2/3", 0.2264], ["O", "2d", "1/3", "2/3", 0.9555], ["O", "6i", 0.1604, 0.8396, 0.3151]], "relaxed_in": "r²SCAN+U (U = 1 eV on Cr and 2.7 eV on Mo)", "before_relaxation": {"source": "a calculated one from the Alexandria database", "space_group": "P-3m1", "cell": {"a": 5.766, "c": 6.498}, "sites": [["Ag", "1a", 0, 0, 0], ["Cr", "1b", 0, 0, 0.5], ["Mo", "2d", "1/3", "2/3", 0.2303], ["O", "2d", "1/3", "2/3", 0.9624], ["O", "6i", 0.1601, 0.8399, 0.3157]]}}, "notes_on_the_results": {"notes": ["Through its 6 O, Ag shares faces with 2 Cr, and corners with 6 Mo. Through its 6 O, Cr shares faces with 2 Ag, and corners with 6 Mo. Through its 4 O, Mo shares corners with 3 Ag and 3 Cr.", "Occupations of the d shells' natural orbitals, out of 1 for each spin, with U = 1 eV on Cr and 2.7 eV on Mo: Cr, majority 0.97, 0.96 × 2, 0.28 × 2 and minority 0.23 × 2, 0.10, 0.09 × 2; Mo, 0.42, 0.41, 0.40, 0.38, 0.37 in both spins."]}, "run_times": {"relaxation_and_ground_state": ["The learned potential PET-OMat, first guess at the structure, which DFT may not use (12 atoms): 12 s on 4 vCPUs (AMD EPYC).", "r²SCAN+U single point, 5 runs: from 7 s (12 atoms, 4×4×4 k-mesh, light settings) to 18 s (12 atoms, 288 k-points, spin-polarised) on 4 vCPUs (AMD EPYC), summing to 61 s.", "r²SCAN+U single point, 3 runs (24 atoms, spin-polarised): from 8 s (32 k-points, light settings) to 21 s (144 k-points) on 16 vCPUs (AMD EPYC), summing to 38 s.", "r²SCAN+U relaxation (12 atoms, 4×4×4 k-mesh, spin-polarised, 7 steps): 19 s on 4 vCPUs (AMD EPYC).", "r²SCAN+U single point with band energies, 3 runs (24 atoms, 144 k-points, spin-polarised): from 23 s (bands at 20 k-points) to 45 s (bands at 84 k-points) on 16 vCPUs (AMD EPYC), summing to 92 s.", "Together these used 41 vCPU-minutes."]}}